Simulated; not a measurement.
{"material": "amorphous SiO₂/largely crystalline HfO₂ with an oxide layer of 50% Mo and 50% Tm", "family": "dipole layers between amorphous silica and largely crystalline hafnia", "design": {"dopant": "Mo", "codopant": "Tm", "share": 50}, "added_cations_1e14_per_cm2": {"Mo": 3.63, "Tm": 3.63}, "method": "Learned potentials made this structure. NEP89 quenched the two films, and PET-MAD relaxed them, and then, with every mass set to 25 u, melted the middle of the stack at 5000 K, held it at 3200 K for 4.5 ps, cooled it to 1400 K in 9 ps and then to 100 K, and relaxed it. r²SCAN in our DFT code at 500 eV (PAW, Γ point, dipole correction) then relaxed it for up to 12 steps, towards 0.12 eV/Å. Atoms tagged 0 stayed where the potentials put them, and those tagged 2 moved as one body. The undoped stacks' and crystalline oxides' values were calculated beforehand in our DFT code, with the same PAW files. A threshold shift is the vacuum step of a blank, which is the same stack with a layer of HfO₂, less this stack's. The learned potential is poor for open 4f shells, so it melted Lu in place of Tm, and only the DFT relaxation tells the two apart. There Tm is trivalent, with its 4f electrons held in the core, so their levels are left out of the gap.", "check_against_measurements": "This method missed its check: for six elements, differences between mean shifts were 0.32 V off, where 0.25 was allowed and predicting no change gives 0.44. That supports a large change's direction, and not its size. The other quantities are unchecked. No measured shift was compared for Mo. No measured shift was compared for Tm.", "limits": "There is no silicon channel, gate metal or fixed charge, and the layer was put at the interface by hand. The potentials have no explicit long-range electrostatics. PET-MAD's energies favour large dipoles more than r²SCAN's do, so it probably exaggerates differences between layers. The slab's free faces can set its gap. The melt's height is fixed by an assumed volume for each oxide, which the added thickness mostly repeats.", "note": "This is one small glass. Its step scatters from glass to glass by 0.6 to 1.2 V, depending on the layer, so only the mean of many is a prediction. A state's shares are as our DFT code divides it among the atoms, and another division would give other shares.", "caution": "Some of these results are doubtful; see the notes after them.", "zero_of_the_shifts": "The blank only adds HfO₂ to HfO₂, which should shift nothing, yet its vacuum step lies 0.26 ± 0.05 V from that of the stack with no layer, for an unknown cause. So the zero of these shifts is unsure by about that much, and those from the blank were mostly more negative than the measured ones. This layer's mean shift is negative from the blank and positive from the stack with no layer, so the calculation doesn't show which way it moves a threshold.", "threshold_shift_of_all_cells_V": {"mean": -0.023, "standard_error": 0.073, "cells": 126, "mean_from_the_stack_with_no_layer": 0.239}, "r2SCAN": {"vacuum_step_hafnia_less_silica_eV": -0.92, "slab_gap_eV": 1.775, "highest_filled_state_shares": {"O": 0.95, "Si": 0.0, "Hf": 0.04, "Tm": 0.0, "Mo": 0.0}, "lowest_empty_state_shares": {"O": 0.4, "Si": 0.0, "Hf": 0.04, "Tm": 0.0, "Mo": 0.56}, "threshold_shift_V": -1.004, "largest_force_left_eV_per_angstrom": 0.105, "dopants": {"Mo": {"effective_coordination_number": 4.21, "oxygen_bond_angstrom": 1.804, "share_of_its_oxygens_on_Si": 0.06, "share_of_its_oxygens_on_Hf": 0.5}, "Tm": {"effective_coordination_number": 4.9, "oxygen_bond_angstrom": 2.187, "share_of_its_oxygens_on_Si": 0.42, "share_of_its_oxygens_on_Hf": 0.53}}, "Si_O_Si_bridges": 42, "oxygens_on_one_Si": 12, "O_O_bonds": 0}, "structure_from_the_learned_potentials": {"cell_angstrom": [10.5, 10.5, 30.0], "elements": "O O O O O Si O Si O O O O Si O Si O Si O Si O O O O Si O Si Si Si O Si O O O Si O Si Si O Si Si O O Si O O Si O Si O O O O O O O Si Si O O O O Si O O O O O O Si O O Si O O O O Hf O Hf Hf Hf Hf O O O O O O O Hf O O O O O O Hf O Hf Hf O O O O O O Hf O O O O Hf O Hf O O O Hf O Hf O O O O Hf O O O O O Hf Hf Hf O O Hf Hf O O Hf O Hf Hf Hf O Tm O O O Mo O O O Tm O O O Tm Mo O Tm O O O O Mo O O Mo O", "tags": "11101000101010011001111111101001000111111101001000110011101000000100001011211122222121222121112122121111212211212121222222112212221211111211211211111111111111111111111111", "positions_angstrom": [[4.206, 1.912, 10.186], [2.648, 7.703, 9.895], [7.212, 8.509, 11.625], [7.817, 4.798, 8.0], [8.127, 1.38, 11.948], [1.522, 1.25, 6.249], [5.402, 3.393, 7.743], [4.64, 0.647, 6.38], [3.321, 1.041, 12.514], [2.52, 8.545, 5.429], [3.877, 4.728, 9.764], [1.077, 5.396, 6.73], [4.475, 0.507, 9.446], [9.558, 6.74, 7.961], [8.636, 4.002, 6.844], [9.622, 1.289, 9.764], [3.178, 7.803, 11.433], [3.071, 0.876, 6.135], [10.462, 2.067, 8.602], [6.031, 10.476, 12.74], [9.554, 8.554, 16.492], [7.65, 6.767, 9.788], [4.57, 8.528, 11.731], [8.018, 5.331, 13.626], [0.16, 0.566, 12.238], [0.641, 8.846, 16.132], [5.892, 9.378, 11.522], [1.106, 8.886, 6.146], [7.441, 5.93, 12.249], [4.436, 5.568, 5.748], [0.708, 10.421, 5.686], [0.874, 3.12, 9.484], [4.964, 9.688, 5.747], [10.241, 6.297, 6.542], [1.336, 2.779, 5.644], [6.769, 1.456, 12.76], [3.025, 4.91, 11.137], [10.088, 3.111, 11.695], [4.083, 2.22, 11.791], [9.686, 1.533, 11.439], [3.438, 6.272, 11.89], [9.528, 4.989, 9.969], [2.011, 4.146, 6.276], [9.206, 6.322, 14.147], [1.316, 8.785, 7.773], [4.153, 4.334, 8.228], [1.389, 5.09, 11.076], [5.995, 3.208, 6.219], [0.04, 7.7, 5.764], [4.352, 5.691, 7.369], [2.042, 8.523, 12.308], [6.787, 1.497, 14.432], [7.597, 3.036, 6.113], [9.241, 5.176, 5.874], [3.077, 10.172, 9.402], [0.213, 4.09, 10.567], [8.039, 7.154, 11.32], [9.753, 3.099, 7.585], [9.58, 7.398, 11.596], [5.626, 4.54, 5.354], [3.855, 8.33, 7.668], [4.02, 8.399, 6.038], [4.667, 7.1, 5.302], [5.421, 1.825, 5.615], [1.115, 1.322, 7.794], [5.704, 10.231, 10.178], [2.792, 3.655, 7.629], [5.012, 0.698, 7.964], [2.661, 8.774, 8.69], [3.067, 4.83, 5.234], [3.342, 3.632, 12.048], [8.626, 5.834, 8.93], [2.912, 4.537, 16.372], [9.56, 8.394, 20.382], [2.138, 1.946, 24.765], [0.015, 4.635, 16.302], [6.504, 9.583, 20.499], [9.381, 3.404, 19.85], [7.387, 8.344, 24.338], [2.136, 5.757, 23.242], [0.387, 8.345, 24.34], [0.388, 3.093, 24.34], [7.388, 6.87, 22.95], [7.309, 7.454, 17.44], [0.386, 9.595, 22.755], [6.463, 8.772, 14.716], [0.388, 1.622, 22.95], [5.638, 7.198, 24.764], [0.388, 4.345, 22.757], [3.823, 4.865, 20.563], [9.135, 9.638, 24.711], [5.735, 5.254, 21.012], [7.456, 5.124, 18.826], [2.924, 3.001, 20.306], [9.136, 1.946, 24.764], [7.591, 10.195, 19.004], [3.888, 8.343, 24.341], [7.386, 1.621, 22.95], [9.428, 4.615, 18.085], [5.636, 5.757, 23.242], [4.61, 9.541, 19.594], [2.215, 0.341, 21.217], [0.606, 1.593, 19.739], [5.507, 0.722, 21.168], [2.137, 7.197, 24.766], [9.699, 6.582, 18.412], [5.636, 0.508, 23.239], [9.137, 7.196, 24.765], [4.657, 7.582, 17.464], [0.819, 4.658, 19.07], [3.885, 4.343, 22.759], [0.514, 9.894, 20.511], [7.386, 9.594, 22.754], [7.044, 3.447, 15.364], [3.885, 9.593, 22.756], [1.988, 5.402, 21.184], [2.134, 9.638, 24.714], [2.136, 0.508, 23.24], [0.387, 6.871, 22.951], [9.137, 0.509, 23.239], [5.637, 1.948, 24.765], [5.636, 4.389, 24.716], [2.184, 2.371, 17.309], [2.38, 0.03, 18.63], [7.387, 3.093, 24.34], [3.887, 1.621, 22.951], [1.68, 8.285, 20.037], [3.887, 6.87, 22.954], [7.385, 4.344, 22.757], [2.134, 4.388, 24.717], [3.773, 0.879, 20.149], [9.137, 5.758, 23.241], [5.867, 6.558, 18.66], [1.725, 8.179, 17.104], [9.204, 0.495, 21.116], [8.783, 8.422, 18.512], [0.888, 3.489, 20.615], [9.136, 4.387, 24.713], [6.815, 7.74, 19.94], [8.79, 1.418, 19.417], [5.637, 9.639, 24.713], [3.188, 8.34, 18.569], [7.557, 4.255, 20.638], [3.887, 3.093, 24.341], [10.184, 10.122, 18.58], [1.79, 10.429, 13.351], [4.425, 1.82, 18.367], [3.908, 10.176, 14.779], [7.168, 2.415, 19.974], [3.984, 3.238, 17.411], [5.867, 0.166, 16.629], [6.938, 5.49, 14.919], [1.49, 5.445, 14.001], [7.894, 7.479, 15.503], [5.105, 3.087, 16.059], [5.647, 2.5, 12.283], [0.771, 8.652, 14.534], [0.309, 6.64, 20.29], [0.992, 1.059, 17.753], [9.964, 2.001, 17.602], [0.498, 7.119, 13.052], [8.181, 3.728, 13.717], [4.635, 4.487, 18.521], [3.907, 6.669, 19.65], [1.409, 2.696, 14.631], [5.623, 10.316, 14.999], [0.94, 0.019, 16.222], [8.124, 3.535, 16.865], [1.444, 4.271, 15.305], [9.132, 5.535, 21.18]]}, "structure_after_r2SCAN": {"cell_angstrom": [10.5, 10.5, 30.0], "elements": "O O O O O Si O Si O O O O Si O Si O Si O Si O O O O Si O Si Si Si O Si O O O Si O Si Si O Si Si O O Si O O Si O Si O O O O O O O Si Si O O O O Si O O O O O O Si O O Si O O O O Hf O Hf Hf Hf Hf O O O O O O O Hf O O O O O O Hf O Hf Hf O O O O O O Hf O O O O Hf O Hf O O O Hf O Hf O O O O Hf O O O O O Hf Hf Hf O O Hf Hf O O Hf O Hf Hf Hf O Tm O O O Mo O O O Tm O O O Tm Mo O Tm O O O O Mo O O Mo O", "tags": "11101000101010011001111111101001000111111101001000110011101000000100001011211122222121222121112122121111212211212121222222112212221211111211211211111111111111111111111111", "positions_angstrom": [[4.149, 1.925, 10.17], [2.605, 7.761, 9.948], [7.104, 8.486, 11.618], [7.817, 4.798, 8.0], [8.059, 1.372, 11.934], [1.522, 1.25, 6.249], [5.402, 3.393, 7.743], [4.64, 0.647, 6.38], [3.216, 1.014, 12.478], [2.52, 8.545, 5.429], [3.86, 4.739, 9.764], [1.077, 5.396, 6.73], [4.437, 0.521, 9.435], [9.558, 6.74, 7.961], [8.636, 4.002, 6.844], [9.6, 1.292, 9.754], [3.073, 7.805, 11.513], [3.071, 0.876, 6.135], [10.462, 2.067, 8.602], [5.988, 10.451, 12.788], [9.302, 8.308, 16.655], [7.662, 6.776, 9.792], [4.449, 8.572, 11.815], [7.804, 5.31, 13.637], [0.071, 0.535, 12.234], [0.372, 8.684, 16.298], [5.795, 9.372, 11.56], [1.106, 8.886, 6.146], [7.318, 5.917, 12.23], [4.436, 5.568, 5.748], [0.708, 10.421, 5.686], [0.866, 3.112, 9.496], [4.964, 9.688, 5.747], [10.241, 6.297, 6.542], [1.336, 2.779, 5.644], [6.716, 1.444, 12.773], [2.999, 4.907, 11.137], [10.044, 3.095, 11.692], [4.005, 2.195, 11.779], [9.624, 1.524, 11.426], [3.397, 6.264, 11.913], [9.518, 4.984, 9.97], [2.011, 4.146, 6.276], [8.963, 6.288, 14.247], [1.316, 8.785, 7.773], [4.153, 4.334, 8.228], [1.363, 5.08, 11.083], [5.995, 3.208, 6.219], [0.04, 7.7, 5.764], [4.352, 5.691, 7.369], [1.928, 8.446, 12.444], [6.713, 1.479, 14.446], [7.597, 3.036, 6.113], [9.241, 5.176, 5.874], [3.042, 10.198, 9.359], [0.19, 4.077, 10.576], [7.967, 7.146, 11.347], [9.753, 3.099, 7.585], [9.494, 7.372, 11.711], [5.626, 4.54, 5.354], [3.855, 8.33, 7.668], [4.02, 8.399, 6.038], [4.667, 7.1, 5.302], [5.421, 1.825, 5.615], [1.115, 1.322, 7.794], [5.625, 10.236, 10.22], [2.792, 3.655, 7.629], [5.012, 0.698, 7.964], [2.661, 8.774, 8.69], [3.067, 4.83, 5.234], [3.295, 3.621, 12.047], [8.626, 5.834, 8.93], [2.75, 4.131, 16.265], [9.24, 8.08, 20.575], [1.81, 1.589, 24.98], [-0.106, 4.24, 16.497], [6.138, 9.252, 20.688], [9.065, 3.078, 20.086], [7.06, 7.986, 24.553], [1.808, 5.4, 23.458], [0.059, 7.987, 24.556], [0.06, 2.736, 24.555], [7.06, 6.513, 23.165], [7.022, 7.184, 17.627], [0.059, 9.238, 22.971], [6.249, 8.721, 14.795], [0.06, 1.265, 23.165], [5.31, 6.841, 24.979], [0.06, 3.988, 22.972], [3.493, 4.549, 20.761], [8.807, 9.28, 24.926], [5.403, 4.887, 21.211], [7.154, 4.796, 19.025], [2.615, 2.676, 20.523], [8.808, 1.589, 24.979], [7.263, 9.852, 19.22], [3.56, 7.986, 24.556], [7.058, 1.264, 23.165], [9.151, 4.308, 18.275], [5.309, 5.4, 23.457], [4.262, 9.26, 19.745], [1.902, 0.009, 21.417], [0.319, 1.301, 19.944], [5.156, 0.393, 21.369], [1.809, 6.84, 24.981], [9.409, 6.272, 18.595], [5.308, 0.151, 23.454], [8.809, 6.839, 24.98], [4.36, 7.269, 17.655], [0.505, 4.351, 19.299], [3.557, 3.986, 22.974], [0.19, 9.589, 20.716], [7.059, 9.237, 22.969], [6.784, 3.43, 15.357], [3.557, 9.236, 22.972], [1.658, 5.067, 21.397], [1.807, 9.281, 24.929], [1.808, 0.151, 23.456], [0.06, 6.514, 23.166], [8.809, 0.151, 23.454], [5.309, 1.59, 24.98], [5.308, 4.032, 24.931], [1.868, 2.176, 17.529], [2.046, -0.204, 18.803], [7.059, 2.736, 24.556], [3.559, 1.264, 23.166], [1.349, 7.988, 20.183], [3.559, 6.512, 23.169], [7.057, 3.987, 22.972], [1.806, 4.031, 24.932], [3.434, 0.605, 20.349], [8.81, 5.4, 23.456], [5.574, 6.247, 18.846], [1.464, 7.984, 17.236], [8.893, 0.197, 21.324], [8.52, 8.142, 18.69], [0.546, 3.192, 20.856], [8.809, 4.029, 24.928], [6.436, 7.4, 20.176], [8.444, 1.094, 19.624], [5.31, 9.282, 24.928], [2.893, 8.034, 18.752], [7.239, 3.93, 20.843], [3.559, 2.735, 24.556], [9.84, 9.862, 18.813], [1.676, 10.466, 13.429], [4.118, 1.516, 18.483], [3.82, 10.326, 14.882], [6.827, 2.101, 20.145], [3.746, 2.927, 17.518], [5.901, 0.183, 16.654], [6.637, 5.445, 14.86], [1.13, 5.134, 14.096], [7.579, 7.329, 15.662], [4.968, 2.834, 16.24], [5.561, 2.453, 12.299], [0.578, 8.6, 14.692], [-0.005, 6.324, 20.508], [0.676, 0.882, 18.017], [9.592, 1.796, 17.856], [0.354, 7.024, 13.229], [7.973, 3.709, 13.721], [4.252, 4.193, 18.658], [3.589, 6.344, 19.838], [1.154, 2.294, 14.667], [5.55, 10.335, 15.04], [0.556, -0.155, 16.513], [7.894, 3.579, 16.816], [1.191, 3.896, 15.349], [8.829, 5.198, 21.388]]}, "notes_on_the_results": {"known_limit": "Where our DFT code holds a lanthanide's 4f shell in the core, it uses pslibrary's PAW files with an added f projector. That projector was set by agreement with VASP, so a repeat in VASP isn't wholly independent. "}, "run_times": ["melt and quench of 2 cells with the learned potential PET-MAD, 64 runs (170 atoms): 2,460 to 6,256 s each on 4 vCPUs (AMD EPYC, Intel Xeon).", "r²SCAN relaxation in our DFT code, 127 runs (170 atoms): 142 to 1,276 s each on 16 vCPUs (AMD EPYC, Intel Xeon).", "HSE06 single point in our DFT code, 4 runs (170 atoms): 620 to 1,234 s each on 16 vCPUs (AMD EPYC, Intel Xeon)."]}